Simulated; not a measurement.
{"formula": "TiPt12Ga3", "space_group": "P4/mmm", "property": "plasma frequency and Fermi velocity", "method": {"name": "r²SCAN", "program": "The DFT code and BoltzTraP2 26.3.1", "known_error": "In our tests on 28 metals, its plasma frequencies missed the measured ones by 13% in the median and were mostly too high, most of all in the magnets Fe and FeSn, at 1.7 and 2.6 times the measured."}, "notes": ["BoltzTraP2 interpolated the bands from 588 irreducible k-points. The sums over the Fermi surface are at 300 K, without spin–orbit coupling. The plasma frequency is Drude's, unscreened. All electrons are taken to have one mean free path λ, which isn't calculated. Correlations that make electrons heavier are left out."], "structure": {"cell": {"a": 3.914, "c": 15.628}, "sites": [["Ti", "1a", 0, 0, 0], ["Pt", "1c", 0.5, 0.5, 0], ["Pt", "1d", 0.5, 0.5, 0.5], ["Pt", "2h", 0.5, 0.5, 0.2489], ["Pt", "4i", 0, 0.5, 0.1228], ["Pt", "4i", 0, 0.5, 0.3751], ["Ga", "1b", 0, 0, 0.5], ["Ga", "2g", 0, 0, 0.2544]], "relaxed_in": "r²SCAN", "starting_structure": "a calculated one from the Alexandria database"}, "values": {"plasma_frequency_eV": 3.43, "rms_fermi_velocity_1e5_m_per_s": 3.33, "resistivity_times_mean_free_path_1e-16_ohm_m2": 14.9, "lowest_plasma_frequency_eV": 3.28, "highest_plasma_frequency_eV": 3.51, "resistivity_times_mean_free_path_along_best_axis_1e-16_ohm_m2": 13.9, "resistivity_times_mean_free_path_along_worst_axis_1e-16_ohm_m2": 17.4}, "ground_state": {"method": "r²SCAN", "program": "dft", "energy_above_hull_meV_per_atom": 5, "magnetic_order": "none"}, "notes_on_the_results": {"notes": ["The plasma frequency is 3.51 eV in the ab plane and 3.28 along c, with a root mean square of 3.43. On their own k-mesh, these sums have 0.61 states per eV and atom at the Fermi level.", "The resistivity times λ is 13.9 × 10⁻¹⁶ Ω m² in the ab plane and 17.4 along c, with a harmonic mean of 14.9."]}, "run_times": {"this_property": ["r²SCAN single point with band energies, 7 runs (16 atoms, 196 k-points): from 7 s (bands at 44 k-points) to 52 s (bands at 320 k-points) on 16 vCPUs, summing to 3.2 min.", "BoltzTraP2, band interpolation and Boltzmann transport, 4 runs (16 atoms, 11 bands): from 3 s (44 irreducible k-points) to 5 s (588 irreducible k-points) on 4 vCPUs (AMD EPYC), summing to 16 s.", "Together these used 52 vCPU-minutes."]}}